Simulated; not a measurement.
{"property": "hyperfine couplings of a paramagnetic defect, as ESR and ENDOR would see them", "host": "α-Al₂O₃", "formula": "Al2O3", "defect": "La on a site of Al next to an interstitial O", "symbol": "La_Al–O_i", "charge": 1, "spin_S": "1/2", "method": "Every coupling is calculated by DFT, and not measured, in the plane-wave PAW program VASP 6.6.1 (a patched build), with the tensors as in Szász, Hornos, Marsman and Gali (Phys. Rev. B 88, 075202). Each is under its method's name: the screened hybrid HSE06; DD-PBE0, an unscreened hybrid with a share of 1/ε∞ = 0.322 of exact exchange (with ε∞ from r²SCAN in our DFT code); the meta-GGA r²SCAN; or the GGA PBEsol. With less exact exchange a trapped carrier tends to spread further. The cell has 190 sites, on r²SCAN's lattice from our DFT code, with the Γ point alone, a cutoff of 400 eV and the PAW files Al_GW, La_GW and O. The starting structure and the spin came from an earlier search over sites, shapes and spins, in r²SCAN and HSE06 in our DFT code. HSE06 relaxed it at that spin, aiming at forces under 0.05 eV/Å. Each method was then made self-consistent at that one structure and spin, from HSE06's orbitals. The contact term includes VASP's perturbative term for the core's polarisation at O, which VASP finds with a GGA's potential in every method. It leaves out the frozen core's polarisation at Al and La. No quadrupole coupling is given for La, as the field gradient there depends too much on the PAW file or on spin–orbit coupling. The calculation is scalar-relativistic, with no spin–orbit coupling, and so has no g shift and no orbital term. It has no vibrations either. Nuclear spins, moments and abundances are from EasySpin's table, after Stone (IAEA INDC(NDS)-0658 and 0650).", "lab_check": "For nuclei other than transition-metal guests' own, the method passed its check against 73 measured couplings of 45 centres: HSE06's median error in a coupling's size was 7%, with 65 within 30%. DD-PBE0's was 7%, r²SCAN's 10% and PBEsol's 19%. HSE06's median error in 16 measured quadrupole couplings' sizes was 8%, and 58 of 71 centres had the point group of their source's model. Signs weren't checked, and many of the measured values were read from abstracts or from others' tables. Another 8 measured centres have no finished calculation.", "known_error": "In tests in HSE06 on a few centres, the largest coupling of the atom with the most spin changed by up to 7% in a cell twice as large (5 centres, in SiC, AlN, Si₃N₄ and HfO₂), by up to 3% with a higher cutoff and finer grids (9 centres), and by under 1% when relaxed further (10). In the first two of those tests, weaker couplings changed by up to 11% and 6%. All of those were at the Γ point. For five more centres in smaller cells of InGaZnO₄, In₂O₃ and ZnO, three of them at a mean-value point, the higher cutoff and finer grids changed none by over 4%. In narrower gaps the spin reaches further, and the errors are larger: for Se⁺ in Si, in PBEsol, 512 sites on a mesh changed the nearest Si's coupling by about 20%, and a weaker one by over a factor of two. Each PAW file was tested on a few small radicals or free ions, against all-electron X2C in PySCF in the same functional, with the coupling's operator by our own code. Each isotope below has VASP's error in a for the worst test with s-like spin, and for the worst with pure p or d spin, whose a comes from polarisation alone, where there was such a test. Those errors are percentages of the all-electron HSE06 value, and a positive one lies on the side away from zero. With p or d spin, much of r²SCAN's and PBEsol's difference from HSE06 in a is this error in the core's treatment, so b and the atoms' spins compare the functionals more fairly. The field gradients weren't tested in that way. Quadrupole couplings of B, Zn, Ga, Ge and In may be somewhat off. Searching 61 defects again, with three times the random moves, found a lower state at 7 of their 183 stable charges (4%).", "definitions": "Couplings are for H = S·A·I, with the state's whole spin S, and include the sign of the isotope's magnetic moment. The isotropic part a is the contact term. The axial part b is half of the dipolar principal value of largest size, so an axial tensor has a + 2b along its axis and a − b across it. At g = 2, 28.0 MHz splits a line by 1 mT. Vzz is the electric field gradient's principal value of largest size, and η is |Vxx − Vyy|/|Vzz|. In the methods other than HSE06, b and Vzz are from the principal values whose axes lie nearest to HSE06's. An atom's spin is the net spin, in electrons, of all the space that is nearer to it than to any other atom, so a vacancy's is shared among its neighbours. The parts by angular momentum are those within its PAW sphere, which misses much of a diffuse orbital and can take in some of a neighbour's. Places are in Å from the defect's middle. They and the axes are in the Cartesian frame of the primitive cell below. A small v is a vacancy.", "notes": ["The quadrupole coupling of Al may be somewhat too small, through its PAW file."], "structure_in_HSE06": {"in_words": "One La lies 0.62 Å from a 6-fold site of Al, with 11 O at 2.12 to 3.04 Å. One O lies 0.85 Å from a 4-fold site of O, with 1 O at 1.32 Å, 1 Al at 1.78 Å and 1 La at 2.56 Å. Those two atoms are 2.56 Å apart. Of the host's other atoms, these have drawn apart: Al–O from 1.86 to 2.53 Å.", "atoms_as_element_x_y_z_spin": ["La -0.78 -0.63 0.80 0.00", "O 0.78 0.63 -0.80 0.50", "O -0.43 0.93 -1.26 0.30", "Al 1.93 0.72 -2.16 0.00", "O -1.88 -2.42 1.05 0.00", "O -1.71 1.28 1.10 0.00", "O 1.36 -0.75 1.07 0.02", "O 2.44 2.23 -1.17 0.09", "O 2.71 -0.68 -1.20 0.00", "O 0.67 2.16 1.06 0.01", "O 0.06 -1.87 -1.22 0.01", "O -2.27 -0.68 -1.23 0.05", "Al -0.91 2.41 -0.18 0.00"]}, "spin_on_all_atoms_by_element": {"HSE06": {"Al": 0.0, "La": 0.0, "O": 1.0}, "DD-PBE0": {"Al": 0.0, "La": 0.0, "O": 1.0}, "r²SCAN": {"Al": 0.0, "La": 0.0, "O": 1.0}, "PBEsol": {"Al": 0.01, "La": 0.0, "O": 0.99}}, "isotopes": {"¹⁷O": {"I": "5/2", "γ/2π_MHz/T": -5.774, "Q_barn": -0.0256, "natural_abundance_percent": 0.038, "tests_on_radicals": {"with s-like spin": {"all_electron_a_in_HSE06_MHz": -275, "VASP's_error_percent": {"HSE06": 3, "r²SCAN": 15, "PBEsol": 6}}, "with pure p spin": {"all_electron_a_in_HSE06_MHz": -58.8, "VASP's_error_percent": {"HSE06": 5, "r²SCAN": 69, "PBEsol": 19}}, "VASP's_error_in_b_in_HSE06_percent": 2}}, "¹³⁹La": {"I": "7/2", "γ/2π_MHz/T": 6.061, "Q_barn": 0.2, "natural_abundance_percent": 99.91, "tests_on_radicals": {"with pure d spin": "none", "with s-like spin": {"all_electron_a_in_HSE06_MHz": 2920, "VASP's_error_percent": {"HSE06": -8, "r²SCAN": -11, "PBEsol": -17}}, "VASP's_error_in_b_in_HSE06_percent": -2}}, "²⁷Al": {"I": "5/2", "γ/2π_MHz/T": 11.103, "Q_barn": 0.1466, "natural_abundance_percent": 100.0, "tests_on_radicals": {"with s-like spin": {"all_electron_a_in_HSE06_MHz": 640, "VASP's_error_percent": {"HSE06": -1, "r²SCAN": -5, "PBEsol": 0}}, "with pure p spin": {"all_electron_a_in_HSE06_MHz": -118, "VASP's_error_percent": {"HSE06": 4, "r²SCAN": 11, "PBEsol": -4}}, "VASP's_error_in_b_in_HSE06_percent": 0}}}, "about_the_shells": "No symmetry was imposed on the runs. The approximate point group has those of the crystal's operations that keep the nearby atoms within 0.07 Å (0.2 Å in a flexible network, if its bonds match), and the main spins and their couplings within 15%, in HSE06 or on a mesh if one was run. Spins and tensors are averaged over it, since the supercell and its k-point often have less symmetry than the defect. Where they split like nuclei by more than that, the group found is too low. A shell is the nuclei of one element that lie about as far from the defect's middle and whose principal values match within about 5% of the largest, by symmetry or by chance. Its values are their mean, and its place, neighbours and axis are those of one of them. Only the defect's own atoms, those with the most spin and the most strongly coupled are given, and none that lies nearly as close to the defect's image in the next cell. The values are for one frozen structure, whose spin can be gathered on fewer atoms than ESR finds. A real centre that hops or tunnels between like distortions shows their average, and one on another of the host's sites may differ.", "approximate_point_group": "C1", "shells": [{"nucleus": "¹⁷O", "count": 1, "role": "the defect's own and the one with the most spin in HSE06", "place_Å": "0.78 0.63 -0.80", "neighbours": "1 O at 1.32 Å, 1 Al at 1.78 Å and 1 La at 2.56 Å", "spin_on_each_atom": {"HSE06": 0.5, "DD-PBE0": 0.529, "r²SCAN": 0.441, "PBEsol": 0.394}, "spin_in_its_sphere_in_HSE06": {"s": 0.008, "p": 0.438}, "isotropic_a_MHz": {"HSE06": -39.6, "DD-PBE0": -46.8, "r²SCAN": -57.3, "PBEsol": -16.2}, "core's_part_of_a_in_HSE06_MHz": 76.4, "axial_b_MHz": {"HSE06": -92.3, "DD-PBE0": -97.5, "r²SCAN": -82.1, "PBEsol": -71.0}, "principal_values_in_HSE06_MHz": [-224, 53.3, 52.2], "axis_of_b_in_HSE06": "0.29 0.96 -0.08", "quadrupole_coupling_eQVzz/h_MHz": {"HSE06": 15.0, "DD-PBE0": 15.4, "r²SCAN": 14.3, "PBEsol": 13.2}, "η_in_HSE06": 0.83}, {"nucleus": "¹³⁹La", "count": 1, "role": "the defect's own", "place_Å": "-0.78 -0.63 0.80", "from_the_nearest_atom_with_the_most_spin_Å": 2.56, "neighbours": "11 O at 2.12 to 3.04 Å", "spin_on_each_atom": {"HSE06": -0.004, "DD-PBE0": -0.004, "r²SCAN": -0.003, "PBEsol": 0.0}, "spin_in_its_sphere_in_HSE06": {"p": -0.001, "d": -0.004}, "isotropic_a_MHz": {"HSE06": -22.0, "DD-PBE0": -23.2, "r²SCAN": -19.9, "PBEsol": -16.4}, "axial_b_MHz": {"HSE06": -1.15, "DD-PBE0": -1.22, "r²SCAN": -1.66, "PBEsol": -2.29}, "principal_values_in_HSE06_MHz": [-24.3, -21.3, -20.4], "axis_of_b_in_HSE06": "-0.55 -0.56 0.62"}, {"nucleus": "¹⁷O", "count": 1, "place_Å": "-0.43 0.93 -1.26", "from_the_nearest_atom_with_the_most_spin_Å": 1.32, "neighbours": "1 O at 1.32 Å, 2 Al at 1.89 to 2.09 Å and 1 La at 2.61 Å", "spin_on_each_atom": {"HSE06": 0.299, "DD-PBE0": 0.3, "r²SCAN": 0.276, "PBEsol": 0.262}, "spin_in_its_sphere_in_HSE06": {"s": 0.005, "p": 0.255}, "isotropic_a_MHz": {"HSE06": -26.6, "DD-PBE0": -30.8, "r²SCAN": -36.7, "PBEsol": -11.4}, "core's_part_of_a_in_HSE06_MHz": 45.6, "axial_b_MHz": {"HSE06": -57.4, "DD-PBE0": -58.4, "r²SCAN": -52.6, "PBEsol": -47.8}, "principal_values_in_HSE06_MHz": [-141, 32.2, 29.4], "axis_of_b_in_HSE06": "0.32 0.91 -0.27", "quadrupole_coupling_eQVzz/h_MHz": {"HSE06": -14.6, "DD-PBE0": -14.8, "r²SCAN": -14.6, "PBEsol": -13.9}, "η_in_HSE06": 0.71}, {"nucleus": "¹⁷O", "count": 1, "place_Å": "2.44 2.23 -1.17", "from_the_nearest_atom_with_the_most_spin_Å": 2.34, "neighbours": "4 Al at 1.86 to 2.02 Å", "spin_on_each_atom": {"HSE06": 0.089, "DD-PBE0": 0.08, "r²SCAN": 0.107, "PBEsol": 0.109}, "spin_in_its_sphere_in_HSE06": {"s": 0.003, "p": 0.079}, "isotropic_a_MHz": {"HSE06": -20.9, "DD-PBE0": -21.8, "r²SCAN": -25.0, "PBEsol": -16.1}, "core's_part_of_a_in_HSE06_MHz": 13.0, "axial_b_MHz": {"HSE06": -15.8, "DD-PBE0": -14.5, "r²SCAN": -18.5, "PBEsol": -17.9}, "principal_values_in_HSE06_MHz": [-52.6, -5.1, -4.99], "axis_of_b_in_HSE06": "0.71 0.66 -0.27", "quadrupole_coupling_eQVzz/h_MHz": {"HSE06": 1.92, "DD-PBE0": 2.06, "r²SCAN": 1.57, "PBEsol": 1.5}, "η_in_HSE06": 0.4}, {"nucleus": "¹⁷O", "count": 1, "place_Å": "-2.27 -0.68 -1.23", "from_the_nearest_atom_with_the_most_spin_Å": 3.34, "neighbours": "3 Al at 1.84 to 1.95 Å and 1 La at 2.52 Å", "spin_on_each_atom": {"HSE06": 0.05, "DD-PBE0": 0.042, "r²SCAN": 0.071, "PBEsol": 0.082}, "spin_in_its_sphere_in_HSE06": {"s": 0.002, "p": 0.045}, "isotropic_a_MHz": {"HSE06": -13.9, "DD-PBE0": -13.6, "r²SCAN": -18.4, "PBEsol": -13.8}, "core's_part_of_a_in_HSE06_MHz": 7.18, "axial_b_MHz": {"HSE06": -8.88, "DD-PBE0": -7.63, "r²SCAN": -12.1, "PBEsol": -13.2}, "principal_values_in_HSE06_MHz": [-31.7, -5.07, -4.98], "axis_of_b_in_HSE06": "0.82 0.52 0.25", "quadrupole_coupling_eQVzz/h_MHz": {"HSE06": 2.58, "DD-PBE0": 2.67, "r²SCAN": 2.26, "PBEsol": 2.13}, "η_in_HSE06": 0.89}, {"nucleus": "²⁷Al", "count": 1, "place_Å": "1.93 0.72 -2.16", "from_the_nearest_atom_with_the_most_spin_Å": 1.78, "neighbours": "6 O at 1.77 to 1.96 Å", "spin_on_each_atom": {"HSE06": -0.004, "DD-PBE0": -0.004, "r²SCAN": -0.003, "PBEsol": -0.001}, "spin_in_its_sphere_in_HSE06": {"s": -0.002, "p": -0.003}, "isotropic_a_MHz": {"HSE06": -15.7, "DD-PBE0": -16.8, "r²SCAN": -14.6, "PBEsol": -10.7}, "axial_b_MHz": {"HSE06": 1.58, "DD-PBE0": 1.61, "r²SCAN": 1.28, "PBEsol": 1.26}, "principal_values_in_HSE06_MHz": [-17.7, -16.9, -12.6], "axis_of_b_in_HSE06": "0.74 0.07 -0.67", "quadrupole_coupling_eQVzz/h_MHz": {"HSE06": -9.63, "DD-PBE0": -9.49, "r²SCAN": -9.82, "PBEsol": -10.3}, "η_in_HSE06": 0.25}, {"nucleus": "¹⁷O", "count": 1, "place_Å": "1.36 -0.75 1.07", "from_the_nearest_atom_with_the_most_spin_Å": 2.4, "neighbours": "3 Al at 1.81 to 1.93 Å and 1 La at 2.16 Å", "spin_on_each_atom": {"HSE06": 0.018, "DD-PBE0": 0.016, "r²SCAN": 0.027, "PBEsol": 0.035}, "spin_in_its_sphere_in_HSE06": {"s": 0.001, "p": 0.017}, "isotropic_a_MHz": {"HSE06": -4.35, "DD-PBE0": -4.43, "r²SCAN": -5.34, "PBEsol": -3.31}, "core's_part_of_a_in_HSE06_MHz": 2.81, "axial_b_MHz": {"HSE06": -3.89, "DD-PBE0": -3.48, "r²SCAN": -5.28, "PBEsol": -6.26}, "principal_values_in_HSE06_MHz": [-12.1, -0.52, -0.4], "axis_of_b_in_HSE06": "0.44 -0.43 0.79", "quadrupole_coupling_eQVzz/h_MHz": {"HSE06": 3.32, "DD-PBE0": 3.38, "r²SCAN": 3.13, "PBEsol": 2.96}, "η_in_HSE06": 0.81}, {"nucleus": "¹⁷O", "count": 1, "place_Å": "0.18 3.51 -1.12", "from_the_nearest_atom_with_the_most_spin_Å": 2.96, "neighbours": "4 Al at 1.82 to 1.99 Å", "spin_on_each_atom": {"HSE06": 0.009, "DD-PBE0": 0.007, "r²SCAN": 0.012, "PBEsol": 0.014}, "spin_in_its_sphere_in_HSE06": {"p": 0.008}, "isotropic_a_MHz": {"HSE06": -2.71, "DD-PBE0": -2.51, "r²SCAN": -3.4, "PBEsol": -2.83}, "core's_part_of_a_in_HSE06_MHz": 1.35, "axial_b_MHz": {"HSE06": -2.01, "DD-PBE0": -1.78, "r²SCAN": -2.45, "PBEsol": -2.62}, "principal_values_in_HSE06_MHz": [-6.73, -0.76, -0.65], "axis_of_b_in_HSE06": "0.19 0.97 0.17", "quadrupole_coupling_eQVzz/h_MHz": {"HSE06": 2.67, "DD-PBE0": 2.69, "r²SCAN": 2.53, "PBEsol": 2.46}, "η_in_HSE06": 0.12}], "agreement_between_methods": {"about": "Each is against HSE06. The overlap is 1 − Σ|s − s′|/Σ(|s| + |s′|) over all atoms, and is 1 where their spins are the same. The counts and the mean are over the shells above that have a principal value of 5 MHz or more in HSE06, and the mean is of the changes' sizes, in the principal value whose axis lies nearest to that of HSE06's largest.", "DD-PBE0": {"overlap_of_the_atoms'_spins": 0.97, "shells_with_the_same_sign_of_a": "8 of 8", "same_strongest_shell": true, "mean_change_in_the_largest_principal_value_percent": 7}, "r²SCAN": {"overlap_of_the_atoms'_spins": 0.92, "shells_with_the_same_sign_of_a": "8 of 8", "same_strongest_shell": true, "mean_change_in_the_largest_principal_value_percent": 15}, "PBEsol": {"overlap_of_the_atoms'_spins": 0.86, "shells_with_the_same_sign_of_a": "8 of 8", "same_strongest_shell": true, "mean_change_in_the_largest_principal_value_percent": 22}}, "host_crystal": {"space_group": "R-3c", "primitive_cell_Å": ["-4.7596 0.0000 0.0000", "2.3798 -4.1219 0.0000", "-2.3798 1.3740 4.3321"], "supercell_matrix": [[-2, -3, -1], [0, 2, -1], [3, 0, -1]], "nearest_image_Å": 12.7}, "run_times": ["a rough start in PBEsol or PBEsol+U, an HSE06 relaxation, and the couplings in HSE06 and then in the three other methods, in VASP (191 atoms): 10,816 s on 16 vCPUs (AMD EPYC)."]}